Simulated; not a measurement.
{"formula": "In2AlCrS6", "space_group": "C2/c", "property": "magnetic ground state among collinear orders", "method": {"name": "r²SCAN", "program": "dft", "known_error": "On insulators without a U in our tests, it told rightly whether a magnet has a net moment or is an antiferromagnet in 124 of 135, missed measured ordered moments by 0.4 μB on average, and gave an order to 9 of 22 that really have none. Its competing phases and elements may have used any of our builds. Put on one zero, their energies agreed within 0.13 meV per atom in nine of ten, but about one magnetic run in fifty ended in another state."}, "notes": ["The moments are spins alone, and a site's is that within a sphere whose radius is about 0.4 of its atom's shortest bond.", "A label such as S1 counts that element's sites, in the structure's order."], "caution": "Some of these results are doubtful; see the notes after them.", "values": {"magnetic_order": "antiferromagnetic", "kind_of_order_is_decided_in_this_method": true, "net_moment_μB_per_formula_unit": 0.0, "site_moments_μB": {"Cr": [2.76, -2.76], "S1": [0.06, -0.06]}, "list_of_orders": [{"order": "the ground state's order (spins opposed in none of the Cr–Cr pairs at 3.69 Å and all at 7.33 Å)", "energy_meV_per_magnetic_atom": -1.8}, {"order": "spins opposed in none of the Cr–Cr pairs at 3.69 Å and half at 7.33 Å", "energy_meV_per_magnetic_atom": -1.3}, {"order": "parallel spins", "energy_meV_per_magnetic_atom": 0}, {"order": "spins opposed in half of the Cr–Cr pairs at 3.69 Å and all at 7.33 Å", "energy_meV_per_magnetic_atom": 7.8}, {"order": "spins opposed in all of the Cr–Cr pairs at 3.69 Å and all at 7.33 Å", "energy_meV_per_magnetic_atom": 18.9}]}, "structure": {"cell": {"a": 12.05, "b": 11.002, "c": 6.384, "beta": 99.16}, "sites": [["In", "8f", 0.1826, 0.0991, 0.2923], ["Al", "4e", 0, 0.7507, 0.25], ["Cr", "4e", 0, 0.416, 0.25], ["S", "8f", 0.1041, 0.4158, 0.6128], ["S", "8f", 0.1145, 0.2775, 0.0875], ["S", "8f", 0.1266, 0.1018, 0.6431]], "relaxed_in": "r²SCAN", "starting_structure": "a calculated one from the Alexandria database"}, "ground_state": {"method": "r²SCAN", "program": "dft", "energy_above_hull_meV_per_atom": 62}, "notes_on_the_results": {"notes": ["By their coarse meshes of k-points, the list's energies can be several meV off.", "Spins are parallel out to 6.38 Å, and opposed in all of the Cr–Cr pairs at 7.33 Å and in all at 8.12 Å. The spins form alternating (100) layers, 5.9 Å apart.", "This is the lowest state found from ten collinear starts. The list's distances and energies, per Cr, are from rougher runs with fewer k-points, on the structure relaxed from parallel spins. With the full k-points, and relaxed only where that promised a gain, this state lies 1.7 meV per Cr below parallel spins. Relaxing this order promised next to no gain, so its structure is the one to which the parallel start relaxed. The list leaves out further states, from +8.8 up.", "Without a U, the gap in r²SCAN of a compound with moments on an open d shell can be several times too narrow."]}}